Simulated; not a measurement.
{"subject": "Segregation of Zn in place of Cu to the coincidence interface of Al-terminated θ-CuAl2(001) with two sheets of graphene", "series": ["Guests in place of Cu at the coincidence interface of Al-terminated θ-CuAl2(001) with two sheets of graphene, in which the guest changes", "Zn in place of Cu at the interfaces of CuAl2 (θ phase), in which the other material or the faces that meet changes"], "method": "Plane-wave PAW r²SCAN+rVV10, at a cutoff of 450 eV, with no spin–orbit coupling, zero-point energy or entropy. The periodic cell has 170 sites and one guest for every 1.08 nm² of the interface, 8.5 Å from its images. Its size is fixed, and its second interface, whose atoms are held, is 13.3 Å away across the CuAl2. The learned potential PET-MAD proposed forms at the interface from 32 starts. r²SCAN+rVV10 relaxed 3 of those forms, mostly the likeliest to be lowest. The perfect crystal, in a cell of 96 sites, was searched likewise. Throughout, the perfect crystal included, the guest replaces one Cu atom. It may prefer another sort of site, which isn't compared here. A guest beside a vacancy wasn't tried, and a large one may lie lower there. Nor was it tried on the sites of the C or inside that, where it may lie lower. Relaxations ran to 0.015 eV/Å, looser than the program's default, on 5 k-points with a Gaussian smearing of 0.25 eV. Each energy is a single point on 27 k-points, at a smearing of 0.15 eV, with a search for lower electronic states, extrapolated to no smearing. In those the program solves a few k-points and interpolates to the rest, which isn't its default, and the search's trials take a coarser mesh. The other cells' meshes are about as dense. The other methods are such single points on r²SCAN+rVV10's lowest structures, scaled to their own volume of CuAl2: rev-vdW-DF2 (390 eV, lengths × 1.0121) and RPBE+D4 (390 eV, lengths × 0.9952). Neighbours are an element's atoms up to 1.25 times as far as its nearest. A Bader charge is left out where the program warned that the basins are ill-defined. A segregation energy is a form's energy less that of the guest's lowest form in the perfect crystal, so a negative one means that the interface binds it. Whether the guest would dissolve or precipitate isn't tested.", "known_errors": "In our tests on 6 cases at interfaces, twice the area moved the lowest segregation energy by 0.04 eV on average (8% of the mean size, and at most 0.11 eV), and the change in the work of separation by 0.07 eV on average (8% of the mean size, and at most 0.18 eV). Harder searches on other potentials found a form over 0.05 eV lower, in the bulk or at the interface, in none of 20 random cases, and on the faces in 4 of 20. None of those tests had a compound wire or SiO2. ", "lab_check": "Too few measurements could be compared to pass or fail our segregation energies at interfaces. Against the only one, a loosely measured enthalpy at Al's interface with Al₂O₃, r²SCAN bound the guest too weakly, by 57% of the measured size.", "clean_interface": {"method": "r²SCAN+rVV10", "surface_cells_of_wire_and_partner": [3, 20], "angle_between_their_shortest_lattice_vectors_deg": 15.0, "wire_strain_percent": 0, "partner_principal_strains_percent": [3.5, -0.4], "wire_thickness_A": 13.3, "partner_thickness_A": 6.5, "wire_atoms_in_a_full_layer": 18, "wire_atoms_added_at_the_interface": 0, "wires_outer_layers": [{"atoms": 12, "spacing_from_the_partners_first_layer_A": 3.49}, {"atoms": 6, "spacing_from_the_partners_first_layer_A": 4.45}], "pairs_across_the_interface": {"Al-C": {"shortest_A": 3.5}, "Cu-C": {"shortest_A": 4.48}}, "work_of_separation_J_m2": 0.35, "work_of_parting_one_layer_within_the_wire_J_m2": 2.4, "found_by": "learned potentials' searches over translations and the number of the wire's formula units, with the lowest forms relaxed in r²SCAN+rVV10. The orientation and termination were chosen, and the interface was kept sharp."}, "doubts": ["Some of these results are doubtful; see the notes after them."], "in_the_perfect_crystal": [{"form": "in place of Cu", "r²SCAN+rVV10": {"site_without_the_guest": {"neighbours": "2 Cu at a mean 2.39 Å and 8 Al at a mean 2.55 Å", "Voronoi_volume_A3": 12.0}, "guest_to_neighbours_A": {"Cu": [2.38, 2.38], "Al": [2.61, 2.61, 2.61, 2.61, 2.61, 2.61, 2.61, 2.62]}, "guest_Voronoi_volume_A3": 12.7, "largest_move_of_the_host_A": 0.06, "guest_Bader_charge_e": -1.56}}], "at_the_interface": [{"form": "in place of Cu, 2.7 Å from the plane", "such_places_per_nm2": 1.86, "r²SCAN+rVV10": {"site_without_the_guest": {"neighbours": "1 Cu at a mean 2.47 Å and 8 Al at a mean 2.54 Å", "Voronoi_volume_A3": 13.6}, "guest_to_neighbours_A": {"Al": [2.55, 2.55, 2.56, 2.56, 2.72, 2.72, 2.74, 2.74], "Cu": [2.57]}, "guest_Voronoi_volume_A3": 15.9, "largest_move_of_the_host_A": 0.19, "segregation_energy_eV": -0.08}}, {"form": "in place of Cu, 2.7 Å from the plane", "such_places_per_nm2": 1.86, "r²SCAN+rVV10": {"site_without_the_guest": {"neighbours": "1 Cu at a mean 2.45 Å and 8 Al at a mean 2.53 Å", "Voronoi_volume_A3": 13.4}, "guest_to_neighbours_A": {"Al": [2.55, 2.55, 2.55, 2.56, 2.71, 2.72, 2.73, 2.73], "Cu": [2.56]}, "guest_Voronoi_volume_A3": 15.8, "largest_move_of_the_host_A": 0.22, "segregation_energy_eV": -0.06}}, {"form": "in place of Cu, 2.7 Å from the plane", "such_places_per_nm2": 1.86, "r²SCAN+rVV10": {"site_without_the_guest": {"neighbours": "1 Cu at a mean 2.45 Å and 8 Al at a mean 2.53 Å", "Voronoi_volume_A3": 13.4}, "guest_to_neighbours_A": {"Al": [2.54, 2.55, 2.56, 2.56, 2.71, 2.71, 2.73, 2.73], "Cu": [2.56]}, "guest_Voronoi_volume_A3": 15.8, "largest_move_of_the_host_A": 0.22, "segregation_energy_eV": -0.06}}], "lowest_form": {"segregation_energy_eV": {"r²SCAN+rVV10": -0.08, "rev-vdW-DF2": -0.08, "RPBE+D4": -0.14}, "agreement": "The methods agree on the sign. In r²SCAN+rVV10, rev-vdW-DF2 and RPBE+D4 the interface binds the guest. They span 0.06 eV, or 43% of the largest."}, "cohesion": {"method": "The cell is parted between its two materials by 13 Å of vacuum, with a dipole correction, and relaxed. The change in the work of separation is the guest's energy on the faces less that in its lowest form at the interface (Rice and Wang's measure), so a positive one strengthens it and a negative one embrittles it. This is ideal brittle parting, with no plasticity, and it matters only as far as the guest gathers there. r²SCAN+rVV10 relaxed 1 of the potential's forms on the faces. The two materials stay joined at the cell's second interface.", "lab_check": "This sort missed its lab check, of the sign of a guest's effect on adhesion. With the guest in the lowest form that counted on either face, r²SCAN (in some cases r²SCAN+rVV10) had the right sign in 12 of 13 cases where it lowers a measured adhesion, and in 6 of 11 where it raises one (3 of 11 before we found values on oxides' faces unsound, and stopped counting them). With the guest kept on the wire's face those were 9 of 13 and 9 of 11. Most of the measurements are loose, and a bare face can be far more reactive than a real one.", "doubts": ["Some of these results are doubtful; see the notes after them."], "with_the_guest_on_the_face_of_the_wire": {"form": "in place of Cu, 0.8 Å beneath the outermost plane of the face of CuAl2, though open to the vacuum", "r²SCAN+rVV10": {"site_without_the_guest": {"neighbours": "1 Cu at a mean 2.45 Å and 8 Al at a mean 2.53 Å", "Voronoi_volume_A3": 13.6}, "guest_to_neighbours_A": {"Al": [2.55, 2.55, 2.56, 2.56, 2.7, 2.71, 2.72, 2.72], "Cu": [2.55]}, "largest_move_of_the_host_A": 0.19, "change_in_work_function_eV": -0.03, "segregation_energy_eV": -0.05}, "change_in_work_of_separation_eV_per_guest": {"r²SCAN+rVV10": 0.03, "rev-vdW-DF2": 0.02, "RPBE+D4": 0.03}, "at_this_coverage": {"r²SCAN+rVV10": {"J_m2": 0.0, "percent_of_the_clean_work": 1.3}}, "agreement": "In r²SCAN+rVV10, rev-vdW-DF2 and RPBE+D4 the value is within 0.05 eV of zero."}, "with_the_guest_on_the_face_of_the_other_material": "No form there counted, so there's no value, though that parting may be the easier one.", "notes_on_the_results": {"doubts": ["In RPBE+D4, on the faces, the program questioned a state or an energy (dispersion_reference_change)."]}}, "structure": {"about": "The lowest form at the interface, relaxed in r²SCAN+rVV10, in Å, from the guest outwards. The interface is normal to z.", "cell": [[5.99, 5.99, 0.0], [-11.981, 5.99, 0.0], [-0.42, -0.42, 19.72]], "atoms": "Zn 0.00 0.00 0.00; Al -0.86 -2.29 0.74; Al 0.87 2.28 0.74; Al -2.27 0.94 0.74; Al 2.26 -0.95 0.75; Cu 0.00 -0.01 -2.57; Al 2.07 0.96 -1.47; Al -2.07 -0.97 -1.47; Al -0.97 2.07 -1.49; Al 0.98 -2.08 -1.49; Al 4.01 0.95 0.74; Al -4.01 -0.96 0.75; Al -1.03 4.03 0.75; Al 1.04 -4.04 0.76; Cu 3.00 2.99 -0.22; C 0.36 0.40 4.24; Cu -3.02 3.01 -0.27; Cu 3.02 -3.01 -0.27; C -0.64 -0.60 4.24; Al 0.93 3.95 -1.56; Al -0.93 -3.95 -1.56; Al -3.95 0.95 -1.56; Al 3.95 -0.95 -1.56; Al 0.96 2.00 -3.85; Al -0.97 -2.02 -3.85; Al 2.01 -0.97 -3.87; Al -2.02 0.96 -3.87; C 1.75 0.00 4.23; C -0.05 1.80 4.23; C -0.24 -1.99 4.24; C -2.04 -0.20 4.24; C 2.16 -1.39 4.23; C -1.44 2.20 4.23; C 1.15 -2.40 4.23; Cu 2.99 2.99 -2.68; C -2.44 1.20 4.23; Cu -0.01 -0.01 -5.03; Cu -3.00 3.00 -2.71; Cu 3.00 -3.00 -2.71; C 2.75 1.00 4.24; C 0.96 2.80 4.24; C -1.24 -3.00 4.24; C -3.04 -1.20 4.24; C 2.35 2.40 4.24; Al -5.08 2.07 0.70; Al 5.09 -2.06 0.70; C -2.64 -2.59 4.24; Al -3.95 -0.96 -3.91; Al 3.95 0.95 -3.91; Al -0.95 3.95 -3.92; Al 0.96 -3.95 -3.92; Al -2.06 5.05 -1.58; Al 2.06 -5.05 -1.58; C 3.55 -1.80 4.23; C -1.84 3.59 4.23; C 1.56 -3.79 4.23; C -3.84 1.60 4.23; C 4.15 0.60 4.23; Cu 6.01 -0.01 -0.30; Cu -6.01 0.01 -0.29; C -4.43 -0.79 4.23; C 4.55 -0.79 4.23; C -0.84 4.60 4.23; C 0.55 -4.79 4.23; C -4.84 0.60 4.23; Cu -5.99 0.01 -2.72; Cu 6.00 0.00 -2.73; Cu 2.99 2.98 -5.07; C 3.95 -3.19 4.24; Cu 2.99 -2.98 -5.10; Cu -2.98 2.99 -5.10; Al 2.02 0.93 -6.25; Al 0.94 -2.05 -6.26; Al -2.05 -0.97 -6.25; Al -0.94 2.03 -6.27; C 2.95 -4.19 4.24; C -3.24 4.00 4.24; Al -5.02 2.04 -3.93; Al 5.03 -2.03 -3.93; C -4.24 3.00 4.24; C 5.15 1.60 4.23; C -5.44 -1.80 4.24; Al -6.93 2.05 -1.56; Al 6.93 -2.05 -1.57; C 5.95 -1.20 4.24; Cu -0.02 -0.03 -7.46; Al 0.94 3.94 -6.27; Al -3.93 0.95 -6.29; Al 3.94 -0.94 -6.29; Al -3.95 5.03 -3.93; C -6.23 1.00 4.24; C -0.66 -0.66 7.62; C -1.07 0.74 7.57; C 0.74 -1.07 7.58; C 5.35 -3.59 4.25; C -0.06 1.73 7.54; C 1.74 -0.07 7.55; C 3.35 -5.59 4.25; C 1.33 1.32 7.56; Cu -5.98 0.00 -5.10; Cu 5.99 0.01 -5.11; C -1.67 -1.67 7.56; C -2.46 1.13 7.56; C 1.13 -2.46 7.56; C 6.35 -2.59 4.25; Al 8.05 -0.93 0.69; C 6.95 -0.20 4.24; Al -8.07 0.90 0.68; C -0.46 3.13 7.54; C 3.13 -0.47 7.54; C -1.26 -3.06 7.54; C -3.06 -1.26 7.55; C 0.13 -3.46 7.54; C -3.46 0.13 7.54; C 2.34 2.33 7.62; Al 5.03 2.05 -6.28; Al 2.06 -5.03 -6.28; Al -2.04 5.05 -6.28; C -7.23 0.00 4.24; C -2.86 2.53 7.61; C 2.53 -2.86 7.62; C -1.85 3.54 7.56; C 3.54 -1.86 7.56; Cu 2.97 2.97 -7.47; Cu -2.98 3.00 -7.49; Cu 3.01 -2.98 -7.49; C 4.13 0.54 7.56; C 3.74 1.93 7.57; Al 0.91 1.99 -8.60; C -4.06 -2.26 7.58; Al 2.02 -0.96 -8.61; Al -2.07 0.94 -8.61; Al -1.00 -2.09 -8.60; Al -5.03 3.95 -6.30; Al -8.02 0.97 -3.93; C -4.85 0.54 7.56; C 0.54 -4.85 7.56; C -4.26 2.93 7.59; C 2.94 -4.26 7.60; C 4.92 -2.27 7.55; C -2.27 4.92 7.55; C 8.34 -0.60 4.24; C -5.26 1.93 7.55; C 5.53 0.13 7.61; C 1.93 -5.26 7.55; C -5.45 -1.87 7.56; Al 3.94 0.92 -8.61; Al 0.97 -3.92 -8.61; Al -0.92 3.97 -8.61; Al -3.95 -0.98 -8.61; Al -6.92 2.06 -6.28; Cu -5.98 0.01 -7.49; Cu 6.00 0.01 -7.50; C -5.85 -0.47 7.62; C 5.93 -1.27 7.59; Cu -0.08 -0.09 -9.85; C -4.66 4.33 7.55; C -3.66 5.33 7.54; Al -5.02 2.06 -8.61; Al 5.06 -2.02 -8.61; C -6.65 2.33 7.54; C -7.25 -0.06 7.60; Cu 2.91 2.91 -9.85; Al -3.92 5.07 -8.61; Cu -3.36 2.61 9.85; Cu 2.61 -3.37 9.85; C -7.65 1.33 7.56; Cu 5.61 -0.37 9.85; Cu -6.37 -0.38 9.85; Al -8.00 0.98 -8.62"}, "notes_on_the_results": {"doubts": ["In RPBE+D4, at the interface, the program questioned a state or an energy (dispersion_reference_change)."]}, "run_times": ["r²SCAN+rVV10 stresses of the perfect crystal, for its lattice, in the DFT code (6 atoms): 122 s on 16 vCPUs (AMD EPYC).", "relaxations with the learned potential PET-MAD, which propose the guest's sites, 3 runs (96 to 170 atoms): 56 to 783 s each on 16 vCPUs (AMD EPYC, Intel Xeon).", "r²SCAN+rVV10 relaxation, 10 runs (96 to 170 atoms): 96 to 1,174 s each on 8 vCPUs (AMD EPYC, AMD EPYC 9755, Intel Xeon).", "r²SCAN+rVV10 single point, with a search for lower electronic states, in the DFT code, 2 runs (96 atoms): 285 to 404 s each on 8 vCPUs (AMD EPYC, Intel Xeon).", "rev-vdW-DF2 stresses of the perfect crystal, for its lattice, in the DFT code (6 atoms): 88 s on 16 vCPUs (AMD EPYC).", "rev-vdW-DF2 single point, with a search for lower electronic states, in the DFT code, 2 runs (96 atoms): 165 to 435 s each on 8 vCPUs (AMD EPYC, Intel Xeon).", "RPBE+D4 stresses of the perfect crystal, for its lattice, in the DFT code (6 atoms): 64 s on 16 vCPUs (AMD EPYC).", "RPBE+D4 single point, with a search for lower electronic states, in the DFT code, 2 runs (96 atoms): 210 to 377 s each on 8 vCPUs (AMD EPYC, Intel Xeon).", "r²SCAN+rVV10 single point, with a search for lower electronic states, in the DFT code, 2 runs (170 atoms): 30 to 40 s each on one H200.", "r²SCAN+rVV10 single point, with a search for lower electronic states, in the DFT code, 4 runs (170 atoms): 37 to 49 s each on one H100.", "rev-vdW-DF2 single point, with a search for lower electronic states, in the DFT code, 2 runs (170 atoms): 31 to 36 s each on one H100.", "rev-vdW-DF2 single point, with a search for lower electronic states, in the DFT code, 2 runs (170 atoms): 19 to 22 s each on one H200.", "RPBE+D4 single point, with a search for lower electronic states, in the DFT code, 2 runs (170 atoms): 22 to 26 s each on one H100.", "RPBE+D4 single point, with a search for lower electronic states, in the DFT code, 2 runs (170 atoms): 18 to 20 s each on one H200."]}